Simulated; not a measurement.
{"series": "Sharp joins of Mo and MoSi2", "what_changes": "their faces or their orientation, and with those the strains of the match", "about": "These values are gathered from the members' own records, and the series may have further members that aren't given here. A pair of members is compared in the methods that have both. The methods disagree on it if two put it in opposite orders, each by more than any stated margin, and it's otherwise too close to tell if one is within that margin. Signs are counted likewise. A percentage is null where the mean size is within the margin. Agreement between methods doesn't show that they're right.", "quantities": [{"quantity": "the specific resistance at 300 K, in fΩ m²", "methods_and_checks": ["Landauer transmission at zero bias between perfect leads, by plane-wave DFT, with every method on one structure. The value is 1/G − (1/G₁ + 1/G₂)/2, where G₁ and G₂ are the ballistic conductances of the two leads alone. This method missed its lab check. On sharp joins of 27 pairs of elemental metals, the main method differed from the resistances measured in cold, mostly sputtered multilayers by a factor of 1.8 on average, with 16 too high, and several off by over threefold. A magnet counted by a quarter of the sum of its two spins' resistances. Without the 4 pairs that mix most in those samples the mean factor was 1.6. Where two pairs' measurements differ by over 75%, it ordered them rightly 83% of the time. Through a layer of h-BN it was many orders of magnitude under the one measurement, whose transferred sheet may not have been in clean contact. We found no usable measurement for a conducting liner, a residue or a compound's join."], "members": [{"member": "Mo(001) | Si-terminated MoSi2(001)", "note": "2:2 cells of Mo:MoSi2, with their closest rows 0° apart and strains of up to 0.8%. In r²SCAN, PBEsol and LAK: a crystal's potential in the slab strays from its bulk's by over 0.15 eV somewhere, so the slab may be too short. In r²SCAN, PBEsol and LAK: a crystal has few channels. ", "r²SCAN": 9.76, "PBEsol": 8.93, "LAK": 12.5}, {"member": "Mo(110) | MoSi2(110)", "note": "10:4 cells of Mo:MoSi2, with their closest rows 4° apart and strains of up to 0.7%. In r²SCAN, PBEsol and LAK: a crystal has few channels. ", "r²SCAN": 9.38, "PBEsol": 8.84, "LAK": 10.3}], "agreement": {"margin": 0.02, "all methods": {"on_each_member's_sign": {"agree": 2, "disagree": 0}, "on_each_pair's_order": {"agree": 1, "disagree": 0}}, "PBEsol against r²SCAN": {"on_each_member's_sign": {"agree": 2, "disagree": 0}, "on_each_pair's_order": {"agree": 1, "disagree": 0}, "mean_difference": -0.685, "mean_absolute_difference_as_percent_of_the_mean_size": 7.2, "mean_absolute_difference_in_changes_between_members_as_percent_of_their_mean_size": 76.3}, "LAK against r²SCAN": {"on_each_member's_sign": {"agree": 2, "disagree": 0}, "on_each_pair's_order": {"agree": 1, "disagree": 0}, "mean_difference": 1.83, "mean_absolute_difference_as_percent_of_the_mean_size": 19.1, "mean_absolute_difference_in_changes_between_members_as_percent_of_their_mean_size": 478.9}}}, {"quantity": "the work of adhesion (the least, where several interfaces were parted), in J/m²", "methods_and_checks": ["Plane-wave DFT, at 0 K, with the other methods as single points. Works of adhesion missed our lab check, on 12 similar pairs, nearly all with Cu. Clean cells at 0 K differed from the measurements, most of which were made hot, by 99% of their size on average (10 too high)."], "members": [{"member": "Mo(001) | Si-terminated MoSi2(001)", "note": "2:2 cells of Mo:MoSi2, with their closest rows 0° apart and strains of up to 0.8%.", "r²SCAN": 5.33, "PBEsol": 5.49, "RPBE": 4.62}, {"member": "Mo(110) | MoSi2(110)", "note": "10:4 cells of Mo:MoSi2, with their closest rows 4° apart and strains of up to 0.7%.", "r²SCAN": 4.27, "PBEsol": 4.57, "RPBE": 3.72}], "agreement": {"margin": 0.05, "all methods": {"on_each_member's_sign": {"agree": 2, "disagree": 0}, "on_each_pair's_order": {"agree": 1, "disagree": 0}}, "PBEsol against r²SCAN": {"on_each_member's_sign": {"agree": 2, "disagree": 0}, "on_each_pair's_order": {"agree": 1, "disagree": 0}, "mean_difference": 0.23, "mean_absolute_difference_as_percent_of_the_mean_size": 4.8, "mean_absolute_difference_in_changes_between_members_as_percent_of_their_mean_size": 13.2}, "RPBE against r²SCAN": {"on_each_member's_sign": {"agree": 2, "disagree": 0}, "on_each_pair's_order": {"agree": 1, "disagree": 0}, "mean_difference": -0.63, "mean_absolute_difference_as_percent_of_the_mean_size": 13.1, "mean_absolute_difference_in_changes_between_members_as_percent_of_their_mean_size": 15.1}}}]}